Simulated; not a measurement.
{"formula": "KCuPdO2", "space_group": "Imma", "property": "orbital make-up of the electronic states", "method": {"name": "r²SCAN, with Löwdin's projections of the states", "program": "our DFT code", "known_error": "In our tests on 61 crystals, our DFT code and VASP agreed within 0.05 eV on a centre and 1 point on a share nine times in ten, but another choice of orbitals often changes a share by 10 to 60% of itself, and typically moves a centre by 0.1 eV, or by 0.3 for an early metal's d and 0.7 for a metal's p."}, "notes": ["Our DFT code projects the states on free atoms' orbitals, made orthogonal by Löwdin's method, and our own script averages over energy, so counts and shares are approximate.", "A shell's centre is the mean energy of the middle 80% of its filled states, over all its element's atoms, and its marks are the means around their 10% and 90% points. Its count includes its share of the bonds, so a formally empty shell has one too.", "What a shell has below the lowest energy that is counted, as in the 2s bands of N, O and F, is left out, so its count can be short.", "Energies are from the valence-band top, and states are counted down to −12 eV, or −17 for K 3p. A shell may have gaps between its marks, so its centre is a mean and needn't be a level. Weight in a distant band can pull a mark far out, and the centre too.", "The shares of the highest filled and the lowest empty state are means over any states that are degenerate with them. Those within 0.3 eV can differ, since a flatter band nearby can outweigh that state.", "The rest of the states lies in shells that aren't named, such as most elements' outer s, or in no orbital, as between the atoms. Most metals' empty p shells aren't projected on, so their neighbours' counts and shares take in part of that weight.", "The remaining notes are on the crystal's structure and ground state.", "r²SCAN binds monovalent Cu in oxides too weakly against divalent Cu and the metal, by about 0.1 eV for each Cu atom in our test against measurement. So it makes Cu₂O unstable against CuO and Cu, though the real one is stable.", "r²SCAN puts Cu's and Ag's filled d levels too high, so such a compound's gap is typically 0.8 to 1.5 eV too narrow, and can close."], "values": {"filled_shells": {"K 3p": {"electrons_per_atom": 6.0, "centre_eV": -13.85, "lower_mark_eV": -14.0, "upper_mark_eV": -13.7}, "Cu 3d": {"electrons_per_atom": 9.5, "centre_eV": -1.9, "lower_mark_eV": -3.9, "upper_mark_eV": -0.8}, "Pd 4d": {"electrons_per_atom": 8.6, "centre_eV": -2.52, "lower_mark_eV": -5.9, "upper_mark_eV": -0.7}, "O 2p": {"electrons_per_atom": 5.0, "centre_eV": -4.24, "lower_mark_eV": -6.2, "upper_mark_eV": -0.9}}, "shares_within_0.3_eV_of_the_valence_band_top_percent": {"Cu 3d": 35, "Pd 4d": 26, "O 2p": 22, "the rest": 17}, "shares_within_0.3_eV_of_the_conduction_band_bottom_percent": {"Pd 4d": 46, "O 2p": 32, "Cu 3d": 4, "the rest": 17}, "shares_of_the_highest_filled_state_percent": {"Cu 3d": 37, "O 2p": 24, "Pd 4d": 22, "the rest": 17}, "shares_of_the_lowest_empty_state_percent": {"Pd 4d": 45, "O 2p": 29, "Cu 3d": 6, "the rest": 21}}, "structure": {"cell": {"a": 5.801, "b": 6.427, "c": 9.004}, "sites": [["K", "4e", 0, 0.25, 0.6095], ["Cu", "4a", 0, 0, 0], ["Pd", "4c", 0.25, 0.25, 0.25], ["O", "8h", 0, 0.0385, 0.1975]], "relaxed_in": "r²SCAN", "starting_structure": "a calculated one, made by putting other elements into a structure from the Materials Project or the Crystallography Open Database and relaxing it with the learned potential PET-OMat"}, "ground_state": {"method": "r²SCAN", "program": "our DFT code", "energy_above_hull_meV_per_atom": 35, "magnetic_order": "none"}, "notes_on_the_results": {"notes": ["The highest energy at which K 3p holds most of the states is −13.68 eV, and the next band begins 6.70 eV above that."]}, "run_times": {"this_property": ["Our DFT code, r²SCAN single point with density of states (10 atoms, 5×5×5 k-mesh, 12×12×12 k-mesh for the density of states): 27 s on 16 vCPUs (Intel Xeon)."]}}